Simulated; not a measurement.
{"property": "adsorption energy", "adsorbate": "TiF4", "adsorbate_name": "titanium tetrafluoride", "adsorbate_formula": "F4Ti", "surface": "bare monoclinic ZrO₂(-111)", "series": ["Adsorption of compounds of Ti on bare monoclinic ZrO₂(-111), changing the ligands", "Adsorption of the compounds MF4 on bare monoclinic ZrO₂(-111), changing the central atom M", "Adsorption of TiF4 on bare oxides, changing the oxide"], "definition": "The energy of the slab with one adsorbate, less those of the relaxed clean slab and the free adsorbate, so that a negative one means binding. It has no zero-point, thermal or spin–orbit term.", "method": "Plane-wave PAW DFT, with a dipole correction and Gaussian smearing of 0.01 eV, extrapolated to none. r²SCAN+rVV10 relaxed the slabs at a cutoff of 570 eV with the Γ point. rev-vdW-DF2, RPBE-D3, HSE06-D3 and ωB97M-V are self-consistent single points on those structures, at 510 eV (570 for ωB97M-V). D3 is the dftd3 library's, with zero damping for RPBE and Becke–Johnson damping for HSE06. The free adsorbate is in a box, at Γ. The DFT code's cutoffs are the middle of a smooth edge, and its single points have its search for lower electronic states. The slab's runs have no spin, and that with the adsorbate was tested for a magnetic state.", "slab": "The slab was cut from the bulk crystal, with 3 trilayers, of which the lowest is held. Its back is bare and relaxed. Its cell has 72 O and 36 Zr, and one adsorbate on one side, which is 0.75 per nm².", "search": "The learned potential PET-MAD with D3 and another learned potential proposed poses from 208 starts and 48 further moves. DFT took a few steps in 10 trials, and went on to relax 3. The search was for the whole molecule, and didn't look for its reactions, whose products may lie much lower. Starts were put in contact, so a barrier may lie between the gas and a structure here.", "known_errors": "Against 25 measured energies of small molecules on bare MgO, TiO₂ and ZnO, r²SCAN+rVV10 passed our check. It missed them by 0.12 eV on average (20% of their mean), always binding too strongly, and changes between like cases by 0.08 eV (23%). The other methods' errors in the energies were 9% in rev-vdW-DF2, 17% in RPBE-D3, 24% in HSE06-D3 and 19% in ωB97M-V. None of those adsorbates had F or Ti, so this case counts as unchecked. In 76 adsorptions of molecules on silicon and, less often, its oxide and nitride, mostly weak ones, the mean differences from our values corrected to CCSD(T) were 8% (0.05 eV) for r²SCAN+rVV10, 10% for rev-vdW-DF2, 12% for ωB97M-V, 15% for RPBE-D3 and 17% for HSE06-D3. In 70 random cases, two searches that were at least as thorough as this one differed by over 0.05 eV in five (by up to 1.2 eV, or about 50%), and in a sixth only one of them found a minimum with the molecule whole. So a lower structure is missed in a few per cent or more. In 25 cases, 1.3 to 2 times the area moved the energy by 0.02 eV on average (1%), and 0.19 at most. In 27 cases on nine crystalline faces, a slab half as thick again moved it by 0.01 eV on average (1%) and 0.08 at most, but on rutile TiO₂(110) the thickness moved it by up to 0.3 eV (12%).", "adsorption_energy_eV": {"r²SCAN+rVV10": -2.97, "rev-vdW-DF2": -2.35, "RPBE-D3": -1.7, "HSE06-D3": -2.94, "ωB97M-V": -3.01}, "agreement": "The 5 functionals agree on the sign. They span 1.31 eV, or 44% of r²SCAN+rVV10's value.", "log10_of_the_desorption_rate_per_s": {"about": "Only an estimate, which takes the binding energy for the barrier. Its prefactor of 1e16 per second is assumed, and could be off by two or three powers of ten. Each 0.1 eV of error in the energy is about another, and r²SCAN+rVV10 mostly binds too strongly, so the true rate is probably higher, and may lie outside the range. A reaction may come first.", "150 °C": {"r²SCAN+rVV10": -19, "range_over_the_functionals": [-20, -4]}, "300 °C": {"r²SCAN+rVV10": -10, "range_over_the_functionals": [-10, 1]}}, "in_r²SCAN+rVV10": {"geometry": {"about": "A bond here is a distance within 0.4 Å of the sum of two covalent radii, or 0.3 Å with H.", "binding": "Its Ti is bonded to 2 O of the surface; 3 of its F are each bonded to 1 Zr of the surface.", "bonds_to_the_surface": {"adsorbate Ti (which had bonds to 4 F) to surface O (which had bonds to 2 Zr)": {"ang": [1.82], "bond_index_ICOBI": [1.1]}, "adsorbate F (which had bonds to 1 Ti) to surface Zr (which had bonds to 6 O)": {"ang": [2.15, 2.15, 2.21], "bond_index_ICOBI": [0.36, 0.37, 0.36]}, "adsorbate Ti (which had bonds to 4 F) to surface O (which had bonds to 3 Zr)": {"ang": [2.15], "bond_index_ICOBI": [0.34]}}, "height_of_its_lowest_F_over_the_outermost_O_ang": 0.69, "its_most_changed_bonds_free_and_adsorbed_ang": {"Ti–F": [[1.748, 2.045], [1.748, 1.923], [1.748, 1.913], [1.748, 1.762]]}, "largest_move_in_the_slab_but_for_H_ang": {"O": 0.46}, "shortest_distance_to_its_periodic_images_ang": 8.69}, "parts_of_the_energy_eV": {"straining_the_slab": 2.77, "straining_the_adsorbate": 3.15, "joining_the_two_in_those_shapes": -8.89}, "rVV10's_term_within_the_whole_eV": -0.42, "bader_charges_e": {"net_on_the_adsorbate's_atoms": -0.38, "at_its_closest_bonds_before_and_after": {"surface O (which had bonds to 2 Zr)": [-1.21, -1.19], "adsorbate F (which had bonds to 1 Ti)": [-0.61, -0.73], "surface Zr (which had bonds to 6 O)": [2.65, 2.69], "adsorbate Ti (which had bonds to 4 F)": [2.42, 2.41]}}, "dipole_of_the_free_adsorbate_debye": 0.0, "shift_of_the_vacuum_level_on_adsorption_eV": 0.76, "vibrations": {"about": "Harmonic and unscaled. The slab is fixed but for atoms bonded to the adsorbate (unless 6.5 or more times as heavy as their partner), so some modes are partly the slab's. The zero-point change is with all of it fixed. The adsorbed list has only modes with over 12% of their kinetic energy on the adsorbate, so it may lack the Ti–O stretching against the surface, in which mostly the slab's lighter atom moves. Modes against the surface are rough, and those under 100 cm⁻¹ aren't listed.", "free_per_cm": [801, 798, 798, 707, 214, 213, 213, 188, 188], "adsorbed_per_cm": [748, 709, 570, 547, 505, 439, 425, 399, 362, 351, 342, 315, 298, 277, 274, 263, 242, 216, 214, 210, 189, 177, 165, 160, 150, 142, 102], "change_of_zero_point_energy_on_adsorption_eV": 0.05}, "other_relaxed_structures": [{"binding": "Its Ti is bonded to 1 O of the surface; 2 of its F are each bonded to 1 Zr of the surface.", "closest_bonds": ["adsorbate Ti (which had bonds to 4 F) to surface O (which had bonds to 2 Zr), 1.79 Å", "adsorbate F (which had bonds to 1 Ti) to surface Zr (which had bonds to 6 O), 2.20 Å"], "energy_from_the_same_zero_eV": -2.89}, {"binding": "Its Ti is bonded to 2 O of the surface; 2 of its F are each bonded to 1 Zr of the surface.", "closest_bonds": ["adsorbate Ti (which had bonds to 4 F) to surface O (which had bonds to 2 Zr), 1.97 Å", "adsorbate F (which had bonds to 1 Ti) to surface Zr (which had bonds to 6 O), 2.14 Å"], "energy_from_the_same_zero_eV": -2.81}], "structure": {"about": "In Å, from the slab's nearest atom, with z along the outward normal.", "cell_ang": [[11.97, 0.0, 0.0], [-4.981, 11.115, 0.0], [0.0, 0.0, 26.0]], "adsorbate": ["Ti -0.29 1.55 0.90", "F -1.17 3.40 0.87", "F -2.10 0.92 0.96", "F 0.11 1.31 2.60", "F 1.34 2.51 0.57"], "nearest_atoms_of_the_slab": ["O 0.00 0.00 0.00", "Zr 1.45 2.80 -1.55", "O -0.58 2.13 -1.15", "Zr -2.07 0.54 -1.15", "Zr -1.77 4.03 -1.16", "O -3.05 2.44 -0.83", "O 3.45 2.38 -0.89", "O 0.25 4.56 -1.37", "O -3.07 -1.31 -0.71", "O 1.82 0.78 -2.11", "O -2.38 6.15 -0.66", "O 2.62 4.38 -2.30", "O -3.74 0.59 -2.36", "Zr 3.88 0.34 -1.33", "Zr 0.87 -1.16 -1.63"]}}, "orbital_levels_from_the_vacuum_eV": {"about": "A thin slab's edges differ from a thick crystal's, and may be those of either face. An empty level within 1.2 eV of the vacuum is left out.", "r²SCAN+rVV10": {"clean_slab_over_the_whole_zone": {"highest_filled": -6.85, "lowest_empty": -2.74}, "free_adsorbate": {"highest_filled": -10.9, "lowest_empty": -3.96}, "with_the_adsorbate_on_the_mesh": {"highest_filled": -7.64, "lowest_empty": -4.16, "shares_of_those_on_the_adsorbate": [0.0, 0.9]}}, "HSE06": {"clean_slab_over_the_whole_zone": {"highest_filled": -7.54, "lowest_empty": -2.34}, "free_adsorbate": {"highest_filled": -12.09, "lowest_empty": -3.48}, "with_the_adsorbate_on_the_mesh": {"highest_filled": -8.36, "lowest_empty": -3.64, "shares_of_those_on_the_adsorbate": [0.0, 0.82]}}}, "runs_below": "They are those on the slab with its adsorbate, and any that ran out of memory. The references' had like inputs, and are left out with their warnings. The first steps were stopped after six on purpose, which the DFT code can call a failure.", "run_times": ["relaxations with a learned potential, and not DFT (113 atoms): 21 s on one shared H100.", "search for poses with the learned potential PET-MAD-S 1.6.0 and D3 (113 atoms): 830 s on 16 vCPUs (AMD EPYC).", "r²SCAN+rVV10 first steps from several poses in the DFT code, 3 runs (113 atoms): 153 to 319 s each on 8 vCPUs (AMD EPYC).", "r²SCAN+rVV10 relaxation (113 atoms): 137 s on 8 vCPUs (Intel Xeon).", "r²SCAN+rVV10 forces at displaced structures, for vibrations, in the DFT code (113 atoms): 2,614 s on 8 vCPUs (Intel Xeon).", "r²SCAN+rVV10 single point, 3 runs (113 atoms): 137 to 427 s each on 8 vCPUs (AMD EPYC, Intel Xeon).", "rev-vdW-DF2 and RPBE single points (113 atoms): 107 s on 8 vCPUs (Intel Xeon).", "HSE06 single point (113 atoms): 1,044 s on 8 vCPUs (Intel Xeon).", "ωB97M-V single point (113 atoms): 2,415 s on 8 vCPUs (Intel Xeon)."]}